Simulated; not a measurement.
{"formula": "Sc4SeBr6", "space_group": "Pbam", "property": "band gap", "method": {"name": "HSE06, without phonons or spin–orbit coupling", "program": "dft", "known_error": "In our tests HSE06 closed several narrow gaps, of up to 0.3 eV, and an optical one of 0.75 eV. A zero can also be false where the real crystal has a lower symmetry."}, "notes": ["The calculation keeps the crystal's symmetry, so it could miss a gap that needs orbitals or charges to order, or atoms to pair."], "values": {"band_gap_eV": 0.0}, "structure": {"cell": {"a": 12.366, "b": 13.033, "c": 3.851}, "sites": [["Sc", "4g", 0.1257, 0.1544, 0], ["Sc", "4h", 0.1114, 0.9184, 0.5], ["Se", "2a", 0, 0, 0], ["Br", "4g", 0.2429, 0.8288, 0], ["Br", "4h", 0.0124, 0.2581, 0.5], ["Br", "4h", 0.24, 0.5778, 0.5]], "relaxed_in": "r²SCAN+rVV10", "starting_structure": "a guess, made by putting other elements into another crystal's structure, and relaxing or resizing it with learned potentials"}, "ground_state": {"method": "r²SCAN+rVV10", "program": "dft", "energy_above_hull_meV_per_atom": 14, "band_gap_eV": 0.0, "magnetic_order": "none"}, "run_times": {"this_property": ["HSE06 single point with band energies (22 atoms, 24 k-points, bands at 7 k-points): 75 s on 32 vCPUs (Intel Xeon)."]}}